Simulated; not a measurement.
{"material": "Ca(111) on V₂C(110) (ζ-Fe₂N structure)", "family": "metal films on conducting carbides and nitrides", "design": {"metal": "Ca(111)", "substrate": "V2C(110)"}, "interface": "Ca(111) on V₂C(110) (ζ-Fe₂N structure)", "metal_structure": "fcc", "model": "A clean film on a clean face, at 0 K. It is strained to a common cell with at least six of its atoms to a layer, and never to a smaller one or a multiple of that, even where the two lattices match, so it usually meets the face at many different sites. The work of adhesion is the work to part them, or twice the metal's surface energy if that is less. The contact angle follows from it by the Young–Dupré equation.", "method": "r²SCAN+rVV10 with PAW at 450 eV, in the DFT code. The learned potential PET-MAD searched for the face's reconstruction and the film's placing, and DFT relaxed the lowest that it found, with the ceramic's lower half held and the film's outer layers rigid. There is no dipole correction. Each material's crystal and surface energy, and an insulator's band edges, were calculated once beforehand, and aren't among this design's timed runs.", "check_against_measurements": {"summary": "The work of adhesion was compared with published wetting, mostly read at second hand (Samsonov 1980, Xiao 1996, Nicholas 1998, Frage 2002, and others). Nearly all is of liquid drops, whose works were divided by 0.78, the median ratio of the liquids' measured tensions to the calculated surface energies. Only six pairs on these crystals were scored, too few for a verdict. Changes between Ag, Cu, Co and Ni on TiN were 0.89 J/m² off, against 1.68 for predicting none. The one change of substrate was 2.7 J/m² off, against a single doubtful angle for Co on ZrN, so the least change is supported only for a change of metal. On TiN and TiC, Ag, Cu, Co and Sn came out 0.5 to 1.2 J/m² too high. Pairs that reacted in the laboratory or were disputed were left out, though some are allowed here, such as Co on TiC. The angle was not scored, and the height is unchecked. Those six are all on the rock salt structure. Two that were found later, Cu on Mo₂C and Ag on Ti₂SnC, were missed by 0.1 and 0.2 J/m². The second was calculated to wet fully, so its value is just twice silver's surface energy. The other structures are unchecked, as are films of Sb, Bi and compounds.", "properties": {"work of adhesion": {"bar": "missed, with an error in a change of 1.30 J/m² where at most 0.45 was allowed, on 4 independent changes where 8 were needed", "least_change_taken_as_resolved": "1.5 J/m²"}}}, "caution": "Some of these results are doubtful; see the notes after them.", "work_of_adhesion_J_per_m2": 1.12, "work_to_part_J_per_m2": 2.17, "work_to_part_before_sides_relax_J_per_m2": 2.65, "work_to_part_by_PET_MAD_J_per_m2": 1.83, "given_back_as_sides_relax_J_per_m2": {"film": 0.39, "ceramic": 0.09}, "contact_angle_degrees": 0, "metal_surface_energy_J_per_m2": 0.56, "ceramic_surface_energy_mean_of_both_faces_J_per_m2": 3.64, "first_layer_above_highest_ceramic_atom_angstrom": 1.92, "first_layer_to_nearest_ceramic_atom": {"Ca–V": {"least_angstrom": 2.92, "mean_angstrom": 3.05, "film_atoms": 11, "film_atoms_near_the_least": 11, "near_means_within_angstrom": 0.35}, "Ca–C": {"least_angstrom": 2.48, "mean_angstrom": 2.89, "film_atoms": 11, "film_atoms_near_the_least": 8, "near_means_within_angstrom": 0.35}}, "in_the_top_angstrom_of_a_cell_of_the_bare_face": "4 V and 2 C", "area_angstrom2": 145.5, "film_principal_strains": [0.0401, -0.0456], "angle_as_laid_between_film_shortest_in_plane_bond_and_face_shortest_repeat_degrees": 20.0, "k_mesh": [3, 2, 1], "crystals": ["V₂C is indexed in Pbcn, with a = 4.503 Å, b = 5.727 Å, c = 4.994 Å, as DFT relaxed it. It started from the Crystallography Open Database's entry 1533881, which PET-MAD relaxed first."], "structure_relaxed_by_PET_MAD": {"cell_angstrom": [[0.0, 9.988, 0.0], [-14.571, 0.0, 0.0], [0.0, 0.0, 32.27]], "elements": ["V", "V", "V", "V", "V", "V", "V", "V", "V", "V", "V", "V", "V", "V", "V", "V", "C", "C", "C", "C", "C", "C", "C", "C", "C", "C", "C", "C", "C", "C", "C", "C", "V", "V", "V", "V", "V", "V", "V", "V", "V", "V", "V", "V", "V", "V", "V", "V", "V", "V", "V", "V", "V", "V", "V", "V", "V", "V", "V", "V", "V", "V", "V", "V", "C", "C", "C", "C", "C", "C", "C", "C", "C", "C", "C", "C", "C", "C", "C", "C", "V", "V", "V", "V", "V", "V", "V", "V", "V", "V", "V", "V", "V", "V", "V", "V", "V", "V", "V", "V", "V", "V", "V", "V", "V", "V", "V", "V", "V", "V", "V", "V", "C", "C", "C", "C", "C", "C", "C", "C", "C", "C", "C", "C", "C", "C", "C", "C", "V", "V", "V", "V", "V", "V", "V", "V", "V", "V", "V", "V", "V", "V", "V", "V", "Ca", "Ca", "Ca", "Ca", "Ca", "Ca", "Ca", "Ca", "Ca", "Ca", "Ca", "Ca", "Ca", "Ca", "Ca", "Ca", "Ca", "Ca", "Ca", "Ca", "Ca", "Ca", "Ca", "Ca", "Ca", "Ca", "Ca", "Ca", "Ca", "Ca", "Ca", "Ca", "Ca", "Ca", "Ca", "Ca", "Ca", "Ca", "Ca", "Ca", "Ca", "Ca", "Ca", "Ca"], "positions_angstrom": [[-3.346, 2.138, 5.5], [-10.632, 2.138, 5.5], [-3.346, 7.132, 5.5], [-10.632, 7.132, 5.5], [-6.988, 0.359, 5.5], [-14.273, 0.359, 5.5], [-6.988, 5.353, 5.5], [-14.273, 5.353, 5.5], [-4.463, 4.532, 6.363], [-11.749, 4.532, 6.363], [-4.463, 9.526, 6.363], [-11.749, 9.526, 6.363], [-0.82, 2.958, 6.362], [-8.106, 2.958, 6.362], [-0.82, 7.952, 6.362], [-8.106, 7.952, 6.362], [-6.268, 3.677, 5.989], [-13.554, 3.677, 5.989], [-6.268, 8.671, 5.989], [-13.554, 8.671, 5.989], [-2.626, 3.813, 5.989], [-9.911, 3.813, 5.989], [-2.626, 8.807, 5.989], [-9.911, 8.807, 5.989], [-0.141, 1.249, 7.144], [-7.427, 1.249, 7.144], [-0.141, 6.243, 7.144], [-7.427, 6.243, 7.144], [-3.784, 1.248, 7.144], [-11.07, 1.248, 7.144], [-3.784, 6.242, 7.144], [-11.07, 6.242, 7.144], [-1.968, 0.386, 7.074], [-9.254, 0.386, 7.074], [-1.968, 5.38, 7.074], [-9.254, 5.38, 7.074], [-5.611, 2.11, 7.074], [-12.897, 2.11, 7.074], [-5.611, 7.104, 7.074], [-12.897, 7.104, 7.074], [-3.015, 2.918, 7.968], [-10.301, 2.918, 7.968], [-3.015, 7.912, 7.968], [-10.301, 7.912, 7.968], [-6.658, 4.572, 7.967], [-13.944, 4.572, 7.967], [-6.658, 9.566, 7.967], [-13.944, 9.566, 7.967], [-0.512, 2.115, 8.883], [-7.798, 2.115, 8.883], [-0.512, 7.109, 8.883], [-7.798, 7.109, 8.883], [-4.155, 0.382, 8.883], [-11.441, 0.382, 8.883], [-4.155, 5.376, 8.883], [-11.441, 5.376, 8.883], [-1.57, 4.615, 9.702], [-8.856, 4.615, 9.702], [-1.57, 9.609, 9.702], [-8.856, 9.609, 9.702], [-5.213, 2.876, 9.702], [-12.499, 2.876, 9.702], [-5.213, 7.87, 9.702], [-12.499, 7.87, 9.702], [-7.048, 3.746, 9.756], [-14.334, 3.746, 9.756], [-7.048, 8.74, 9.756], [-14.334, 8.74, 9.756], [-3.406, 3.746, 9.756], [-10.691, 3.746, 9.756], [-3.406, 8.74, 9.756], [-10.691, 8.74, 9.756], [-0.914, 1.25, 10.654], [-8.193, 1.255, 10.658], [-0.918, 6.227, 10.665], [-8.195, 6.238, 10.662], [-4.56, 1.266, 10.663], [-11.843, 1.265, 10.657], [-4.558, 6.239, 10.662], [-11.84, 6.237, 10.649], [-6.384, 0.381, 10.684], [-13.67, 0.381, 10.679], [-6.385, 5.37, 10.689], [-13.674, 5.364, 10.691], [-2.746, 2.13, 10.702], [-10.023, 2.13, 10.692], [-2.745, 7.102, 10.677], [-10.023, 7.106, 10.678], [-3.807, 4.606, 11.561], [-11.09, 4.608, 11.543], [-3.799, 9.617, 11.505], [-11.077, 9.622, 11.501], [-0.161, 2.88, 11.553], [-7.426, 2.891, 11.557], [-0.156, 7.86, 11.517], [-7.451, 7.881, 11.536], [-5.017, 2.114, 12.45], [-12.299, 2.102, 12.435], [-5.005, 7.094, 12.44], [-12.275, 7.092, 12.404], [-1.352, 0.406, 12.416], [-8.636, 0.428, 12.425], [-1.344, 5.368, 12.458], [-8.595, 5.391, 12.452], [-6.028, 4.643, 13.487], [-13.334, 4.614, 13.407], [-6.058, 9.616, 13.314], [-13.336, 9.607, 13.305], [-2.424, 2.88, 13.412], [-9.703, 2.913, 13.361], [-2.379, 7.838, 13.303], [-9.666, 7.867, 13.32], [-4.233, 3.76, 13.341], [-11.527, 3.745, 13.312], [-4.238, 8.737, 13.217], [-11.51, 8.752, 13.209], [-0.591, 3.709, 13.329], [-7.854, 3.736, 13.329], [-0.572, 8.73, 13.245], [-7.876, 8.774, 13.29], [-5.449, 1.205, 14.365], [-12.739, 1.204, 14.335], [-5.326, 6.305, 14.357], [-12.631, 6.243, 14.296], [-1.832, 1.239, 14.354], [-9.121, 1.303, 14.319], [-1.708, 6.273, 14.37], [-8.994, 6.286, 14.336], [-3.618, 0.408, 14.116], [-10.898, 0.423, 14.145], [-3.537, 5.386, 14.29], [-10.804, 5.393, 14.21], [-7.265, 2.07, 14.284], [-14.564, 2.033, 14.267], [-7.162, 7.149, 14.237], [-14.433, 7.113, 14.219], [-0.96, 4.626, 14.998], [-8.27, 4.645, 14.985], [-1.089, 9.557, 14.885], [-8.483, 9.612, 14.924], [-4.709, 2.851, 14.998], [-12.138, 2.9, 14.959], [-4.272, 7.866, 14.933], [-11.779, 7.854, 14.864], [-9.327, 7.254, 16.738], [-5.857, 16.12, 16.841], [-6.69, 12.903, 17.45], [-13.061, 9.851, 16.607], [-12.683, 5.702, 16.769], [-9.868, 12.056, 16.69], [-17.185, 10.961, 16.944], [-16.209, 7.257, 16.825], [-14.334, 12.887, 17.486], [-20.569, 9.795, 16.524], [-17.737, 14.289, 17.479], [-8.463, 11.43, 20.451], [-7.158, 7.902, 20.268], [-5.779, 14.343, 20.589], [-12.327, 12.348, 20.432], [-11.159, 8.682, 20.125], [-9.711, 15.038, 20.072], [-16.409, 13.271, 20.636], [-15.09, 9.733, 20.207], [-13.901, 15.97, 20.357], [-19.123, 10.735, 20.298], [-17.802, 7.054, 20.366], [-7.996, 13.96, 23.567], [-6.671, 10.328, 23.567], [-5.346, 6.696, 23.567], [-11.97, 14.868, 23.567], [-10.645, 11.236, 23.567], [-9.32, 7.604, 23.567], [-15.944, 15.776, 23.567], [-14.619, 12.144, 23.567], [-13.294, 8.512, 23.567], [-18.593, 13.052, 23.567], [-17.268, 9.42, 23.567], [-8.879, 9.723, 26.77], [-7.554, 16.079, 26.77], [-6.229, 12.447, 26.77], [-12.853, 10.631, 26.77], [-11.528, 6.999, 26.77], [-10.203, 13.355, 26.77], [-16.827, 11.539, 26.77], [-15.502, 7.907, 26.77], [-14.177, 14.263, 26.77], [-19.476, 8.815, 26.77], [-18.151, 15.171, 26.77]]}, "structure_relaxed_by_DFT": {"cell_angstrom": [[0.0, 9.988, 0.0], [-14.571, 0.0, 0.0], [0.0, 0.0, 32.27]], "elements": ["V", "V", "V", "V", "V", "V", "V", "V", "V", "V", "V", "V", "V", "V", "V", "V", "C", "C", "C", "C", "C", "C", "C", "C", "C", "C", "C", "C", "C", "C", "C", "C", "V", "V", "V", "V", "V", "V", "V", "V", "V", "V", "V", "V", "V", "V", "V", "V", "V", "V", "V", "V", "V", "V", "V", "V", "V", "V", "V", "V", "V", "V", "V", "V", "C", "C", "C", "C", "C", "C", "C", "C", "C", "C", "C", "C", "C", "C", "C", "C", "V", "V", "V", "V", "V", "V", "V", "V", "V", "V", "V", "V", "V", "V", "V", "V", "V", "V", "V", "V", "V", "V", "V", "V", "V", "V", "V", "V", "V", "V", "V", "V", "C", "C", "C", "C", "C", "C", "C", "C", "C", "C", "C", "C", "C", "C", "C", "C", "V", "V", "V", "V", "V", "V", "V", "V", "V", "V", "V", "V", "V", "V", "V", "V", "Ca", "Ca", "Ca", "Ca", "Ca", "Ca", "Ca", "Ca", "Ca", "Ca", "Ca", "Ca", "Ca", "Ca", "Ca", "Ca", "Ca", "Ca", "Ca", "Ca", "Ca", "Ca", "Ca", "Ca", "Ca", "Ca", "Ca", "Ca", "Ca", "Ca", "Ca", "Ca", "Ca", "Ca", "Ca", "Ca", "Ca", "Ca", "Ca", "Ca", "Ca", "Ca", "Ca", "Ca"], "positions_angstrom": [[-3.346, 2.138, 5.5], [-10.632, 2.138, 5.5], [-3.346, 7.132, 5.5], [-10.632, 7.132, 5.5], [-6.988, 0.359, 5.5], [-14.273, 0.359, 5.5], [-6.988, 5.353, 5.5], [-14.273, 5.353, 5.5], [-4.463, 4.532, 6.363], [-11.749, 4.532, 6.363], [-4.463, 9.526, 6.363], [-11.749, 9.526, 6.363], [-0.82, 2.958, 6.362], [-8.106, 2.958, 6.362], [-0.82, 7.952, 6.362], [-8.106, 7.952, 6.362], [-6.268, 3.677, 5.989], [-13.554, 3.677, 5.989], [-6.268, 8.671, 5.989], [-13.554, 8.671, 5.989], [-2.626, 3.813, 5.989], [-9.911, 3.813, 5.989], [-2.626, 8.807, 5.989], [-9.911, 8.807, 5.989], [-0.141, 1.249, 7.144], [-7.427, 1.249, 7.144], [-0.141, 6.243, 7.144], [-7.427, 6.243, 7.144], [-3.784, 1.248, 7.144], [-11.07, 1.248, 7.144], [-3.784, 6.242, 7.144], [-11.07, 6.242, 7.144], [-1.968, 0.386, 7.074], [-9.254, 0.386, 7.074], [-1.968, 5.38, 7.074], [-9.254, 5.38, 7.074], [-5.611, 2.11, 7.074], [-12.897, 2.11, 7.074], [-5.611, 7.104, 7.074], [-12.897, 7.104, 7.074], [-3.015, 2.918, 7.968], [-10.301, 2.918, 7.968], [-3.015, 7.912, 7.968], [-10.301, 7.912, 7.968], [-6.658, 4.572, 7.967], [-13.944, 4.572, 7.967], [-6.658, 9.566, 7.967], [-13.944, 9.566, 7.967], [-0.512, 2.115, 8.883], [-7.798, 2.115, 8.883], [-0.512, 7.109, 8.883], [-7.798, 7.109, 8.883], [-4.155, 0.382, 8.883], [-11.441, 0.382, 8.883], [-4.155, 5.376, 8.883], [-11.441, 5.376, 8.883], [-1.57, 4.615, 9.702], [-8.856, 4.615, 9.702], [-1.57, 9.609, 9.702], [-8.856, 9.609, 9.702], [-5.213, 2.876, 9.702], [-12.499, 2.876, 9.702], [-5.213, 7.87, 9.702], [-12.499, 7.87, 9.702], [-7.048, 3.746, 9.756], [-14.334, 3.746, 9.756], [-7.048, 8.74, 9.756], [-14.334, 8.74, 9.756], [-3.406, 3.746, 9.756], [-10.691, 3.746, 9.756], [-3.406, 8.74, 9.756], [-10.691, 8.74, 9.756], [-0.907, 1.251, 10.652], [-8.188, 1.243, 10.656], [-0.905, 6.219, 10.667], [-8.186, 6.233, 10.66], [-4.556, 1.271, 10.658], [-11.837, 1.273, 10.655], [-4.548, 6.241, 10.652], [-11.832, 6.245, 10.645], [-6.376, 0.376, 10.69], [-13.662, 0.387, 10.685], [-6.373, 5.371, 10.7], [-13.66, 5.358, 10.707], [-2.738, 2.129, 10.716], [-10.014, 2.13, 10.708], [-2.732, 7.092, 10.644], [-10.011, 7.109, 10.693], [-3.798, 4.603, 11.551], [-11.076, 4.615, 11.535], [-3.787, 9.625, 11.488], [-11.073, 9.629, 11.498], [-0.164, 2.891, 11.555], [-7.424, 2.876, 11.546], [-0.115, 7.852, 11.503], [-7.426, 7.871, 11.532], [-5.024, 2.093, 12.445], [-12.307, 2.103, 12.43], [-4.979, 7.108, 12.419], [-12.274, 7.083, 12.404], [-1.344, 0.429, 12.419], [-8.629, 0.417, 12.429], [-1.355, 5.428, 12.478], [-8.596, 5.39, 12.443], [-6.006, 4.69, 13.44], [-13.313, 4.633, 13.377], [-6.021, 9.647, 13.285], [-13.295, 9.636, 13.283], [-2.386, 2.867, 13.401], [-9.661, 2.89, 13.326], [-2.354, 7.855, 13.142], [-9.64, 7.853, 13.298], [-4.238, 3.731, 13.294], [-11.499, 3.745, 13.273], [-4.229, 8.73, 13.22], [-11.478, 8.746, 13.197], [-0.579, 3.741, 13.324], [-7.82, 3.735, 13.299], [-0.541, 8.752, 13.203], [-7.844, 8.766, 13.269], [-5.39, 1.205, 14.395], [-12.699, 1.231, 14.365], [-5.262, 6.349, 14.33], [-12.627, 6.258, 14.325], [-1.772, 1.217, 14.364], [-9.084, 1.291, 14.357], [-1.8, 6.385, 14.474], [-8.969, 6.273, 14.351], [-3.569, 0.382, 14.071], [-10.871, 0.427, 14.118], [-3.537, 5.351, 14.2], [-10.799, 5.416, 14.148], [-7.241, 2.044, 14.234], [-14.539, 2.058, 14.238], [-7.161, 7.132, 14.193], [-14.45, 7.118, 14.16], [-1.006, 4.676, 14.974], [-8.3, 4.589, 14.969], [-1.052, 9.514, 14.876], [-8.398, 9.591, 14.927], [-4.666, 2.868, 14.976], [-12.05, 2.93, 14.938], [-3.884, 7.773, 14.906], [-11.868, 7.914, 14.867], [-9.366, 7.272, 16.646], [-5.904, 16.094, 16.715], [-6.608, 12.816, 17.37], [-13.004, 9.982, 16.62], [-12.592, 5.644, 16.734], [-9.815, 12.018, 16.689], [-17.101, 11.082, 16.845], [-15.905, 7.295, 16.948], [-14.336, 12.963, 17.44], [-20.361, 9.698, 16.484], [-17.717, 14.403, 17.388], [-8.425, 11.391, 20.3], [-7.155, 7.922, 20.048], [-5.78, 14.372, 20.422], [-12.264, 12.381, 20.243], [-11.138, 8.668, 19.911], [-9.642, 14.979, 19.711], [-16.379, 13.355, 20.482], [-15.07, 9.808, 20.048], [-13.869, 16.035, 20.211], [-19.068, 10.786, 20.154], [-17.875, 7.134, 20.139], [-7.984, 13.937, 23.372], [-6.659, 10.305, 23.372], [-5.334, 6.673, 23.372], [-11.958, 14.845, 23.372], [-10.633, 11.213, 23.372], [-9.308, 7.581, 23.372], [-15.932, 15.753, 23.372], [-14.607, 12.121, 23.372], [-13.282, 8.489, 23.372], [-18.581, 13.029, 23.372], [-17.256, 9.397, 23.372], [-8.867, 9.7, 26.575], [-7.542, 16.056, 26.575], [-6.218, 12.424, 26.575], [-12.841, 10.608, 26.575], [-11.516, 6.976, 26.575], [-10.191, 13.332, 26.575], [-16.815, 11.516, 26.575], [-15.49, 7.884, 26.575], [-14.165, 14.24, 26.575], [-19.464, 8.792, 26.575], [-18.139, 15.148, 26.575]]}, "work_of_adhesion_is_capped": "The calculated work to part is larger than the metal's own work of cohesion, so the work of adhesion is the latter. The work to part is the interface's, and a margin of under about 0.1 J/m² doesn't settle which would break first.", "notes_on_the_results": {"warnings": ["The first layer's atoms have moved sideways against one another by 1.1 Å in rms, so that layer has turned or rearranged under the rest of the film, and the results are for that structure. In PET-MAD this placing takes 1.83 J/m² to part, against a median of 1.81 for all 16.", "Relaxed from where they part, the two sides would give 2.34 J/m². The work to part is less, since a side lies lower when it's relaxed as it was first made."]}, "run_times": ["search of a film's placings with PET-MAD (188 atoms): 208 s on 16 vCPUs (AMD EPYC).", "r²SCAN+rVV10 relaxation of a slab (188 atoms): 795 s on 60 vCPUs (AMD EPYC).", "r²SCAN+rVV10 relaxation of a slab, 4 runs (44 to 144 atoms): 37 to 706 s each on 16 vCPUs (AMD EPYC)."]}